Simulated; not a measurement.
{"formula": "BaWTeO5F2", "space_group": "P2_1/c", "property": "point defect", "of": {"defect": "S on F's site", "site": ["F", "4e", 0.0002, 0.6715, 0.9718]}, "method": {"name": "r²SCAN supercell at one k-point, searched from several starting structures in PBEsol, relaxed in VASP, given its energies by single points in our DFT code, corrected for its size, and set against HSE06's band edges", "program": "VASP 6.6.1 for the supercells' structures, with our DFT code for their energies, our DFT code for the band edges and the permittivity, and pydefect 0.10.1 for the correction", "known_error": "Twenty-four acceptors' levels were 0.26 eV from measured ones on average, and mostly too deep; formation energies were 0.5 eV off for Schottky and Frenkel pairs, nearly all in halides, and a like calculation of neutral oxygen vacancies was 0.8 eV off. All those tests but the oxygen vacancies' had VASP's energies for the supercells, and not our DFT code's. The cells weren't relaxed again in our DFT code, which would usually change the energies only slightly. A capture's relaxation and emission peak are more sensitive to that."}, "notes": ["No charge more positive than +3 was calculated, though it may reach one, so a level may be missing, and the formation energy too high. Only the nearest neighbours are listed, so longer bonds may be left out. In such a compound of W, HSE06's gap may be too wide as well as too narrow, and the levels' depths err with it. The edges' error also passes into the formation energies of charged states, and of those with a shallow or localised carrier.", "The remaining notes are on the crystal's structure and ground state.", "In a wide-gap oxide of Ti, V, Nb, Ta, Mo or W, the gap in r²SCAN is typically 0 to 15% below the measured edge of absorption, by our tests."], "structure": {"cell": {"a": 5.488, "b": 9.968, "c": 12.33, "beta": 115.14}, "sites": [["Ba", "4e", 0.0793, 0.044, 0.3378], ["W", "4e", 0.3875, 0.2349, 0.641], ["Te", "4e", 0.4287, 0.6114, 0.5714], ["O", "4e", 0.2657, 0.736, 0.7684], ["O", "4e", 0.2885, 0.0984, 0.15], ["O", "4e", 0.2925, 0.1617, 0.7588], ["O", "4e", 0.2897, 0.5147, 0.408], ["O", "4e", 0.4083, 0.2495, 0.9852], ["F", "4e", 0.0002, 0.6715, 0.9718], ["F", "4e", 0.4163, 0.0309, 0.5999]], "relaxed_in": "r²SCAN", "starting_structure": "a measured one from the Crystallography Open Database"}, "values": {"host_band_gap_eV": 4.53, "stable_charges": [3, 1, -1], "further_charges_may_be_stable": true, "transition_levels": [{"charges": "+3/+1", "above_valence_band_eV": 1.36, "below_conduction_band_eV": 3.17}, {"charges": "+1/-1", "above_valence_band_eV": 2.27, "below_conduction_band_eV": 2.26}], "formation_energy_with_fermi_level_at_valence_band_top_eV": {"+3": null, "+2": 0.33, "+1": null, "0": 3.69, "-1": 5.88}, "formation_energy_with_fermi_level_in_mid_gap_eV": 3.6, "growth_for_these_energies": {"favours_the_defect": "most", "chemical_potentials_from_elements_at_0_K_eV": {"S": -1.26, "F": -2.9}, "in_equilibrium_with": ["elemental Te", "solid WO₃ from the Materials Project", "solid Ba₂WO₃F₄ from the Materials Project", "solid BaSO₄ from the Materials Project", "solid BaWO₂F₄ from OQMD"]}, "capture_of_a_carrier": {"charge_before": 0, "captures": "electron", "zero_phonon_line_eV": 2.34, "relaxation_energy_eV": 0.97, "mean_phonon_energy_meV": 54, "huang_rhys_factor": 17.8, "classical_barrier_to_nonradiative_capture_eV": 0.49, "emission_peak_if_radiative_eV": 1.38, "emission_width_at_300_K_eV": 0.61}}, "ground_state": {"method": "r²SCAN", "program": "our DFT code", "energy_above_hull_meV_per_atom": 0, "magnetic_order": "none"}, "notes_on_the_results": {"notes": ["Charges from +3 to −1 were calculated, in a supercell of 80 atoms whose images lie 11.0 Å apart. There, at one mean-value k-point, away from Γ, VASP relaxed 16 defect structures with PBEsol, and then, with r²SCAN, the best at each charge that the defect held. A relaxation stops, often at its first step in the second functional, once it is predicted to gain under 4 meV more in the first or 8 meV in the second, and that gain is counted. One that runs out of steps may have up to 50 meV left. The size correction (after Kumagai and Oba) uses a static permittivity of 8 to 27 by axis. Of two sites it is on the one that is lowest at a charge of −1, by 0.27 eV in PBEsol. Its other charges were started only there, and on another site its levels may differ.", "Aligned by the mean electrostatic potential, HSE06's valence-band top lies 0.53 eV below r²SCAN's, and its conduction-band bottom 0.42 eV above r²SCAN's, whose gap is 3.58 eV with the supercell's settings. These values leave out spin–orbit coupling, which narrows the ground state's gap by 0.05 eV. Unless it is said below, a deep level stays put while those edges move, so its depth changes by that edge's shift.", "The formation energies and levels are from single points in our DFT code with r²SCAN, at the same k-point, on the structures that VASP relaxed: the perfect cell's and the defect's at charges of +3, +2, +1, 0 and −1. The elements' energies are our DFT code's too, as the chemical potentials are. The structures, the spins, the orbitals that decide which states count and the relaxation that follows a capture are VASP's. So are r²SCAN's own gap and band edges above, and the energy by which the perfect crystal traps a carrier, which therefore compares only roughly with the energies here.", "The level (+3/+1) takes more than one electron at once (negative U), and there the charge +2 lies 0.36 eV higher. The level (+1/−1) takes more than one electron at once, but there the charge 0 lies 0.08 eV higher, so near that a negative U isn't shown.", "At a charge of −1, it has 1 W at 2.46 Å, 1 Te at 2.59 Å, 2 F at 2.86 to 2.97 Å, 2 O at 2.93 Å and 2 Ba at 3.09 to 3.12 Å, where F had 1 W at 2.09 Å, 2 F at 2.50 to 2.95 Å, 1 O at 2.61 Å and 2 Ba at 2.86 Å, and lies 0.5 Å off the site. At a charge of +1, it has 1 Te at 2.31 Å, 1 W at 2.73 Å and 1 Ba at 3.26 Å, where F had 1 W at 2.09 Å, 1 F at 2.50 Å and 2 Ba at 2.86 Å (of which 1 Ba is now 3.56 Å away and 1 F is now 2.89 Å away), and lies 0.9 Å off the site. At a charge of +3, it has 1 O at 1.63 Å, where F had 1 W at 2.09 Å, 1 F at 2.50 Å and 2 Ba at 2.86 Å (of which 2 Ba are now 3.29 to 3.82 Å away, 1 W is now 2.70 Å away and 1 F is now 3.02 Å away), and lies 0.9 Å off the site, and one O atom has moved 1.2 Å towards the defect's site.", "At a charge of 0 the defect can capture an electron from the conduction-band bottom, which frees 2.34 eV. The atoms then move, by 4.9 amu^½ Å in mass-weighted distance, and give 0.97 eV to phonons, so the emission peaks at 1.38 eV. Of that relaxation, 0.35 eV is the correction for the cell's size, mostly for the ions' polarisation beyond it. The motion and its forces are only those within the cell. By the forces that set off that motion, the phonons' mean energy is 54 meV, and so the Huang–Rhys factor is 18. That makes the band 0.54 eV wide at half its height in the cold, and 0.61 eV at 300 K. The two states' parabolas cross 0.49 eV up, which is the classical barrier to capture without light. Any error in HSE06's gap passes into these energies. This capture is at the level (0/−1), 2.19 eV above the valence-band top and 2.34 eV below the conduction-band bottom. That isn't among the levels above, since the state at a charge of 0 misses being stable by 0.08 eV where it comes nearest. In that state, with one unpaired electron and 58% of the atoms' spin on one S and one Te, it has 1 Te at 2.56 Å, 1 W at 2.58 Å, 2 F at 2.88 to 2.94 Å, 3 O at 2.98 to 3.01 Å and 2 Ba at 3.15 to 3.24 Å, where F had 1 W at 2.09 Å, 2 F at 2.50 to 2.95 Å, 3 O at 2.61 to 3.16 Å and 2 Ba at 2.86 Å, and lies 0.5 Å off the site. Stiff modes rule the phonons' mean energy, so the Huang–Rhys factor is a lower bound. The electron is taken from its band's edge, though by this method it first traps itself in this crystal, by 0.92 eV, which would lower the zero-phonon line by as much. In our tests in GaN, this method's emission peaks were 0.15 to 0.9 eV too low.", "F₂ and O₂ are taken as no richer than at 1000 K and 1 bar, and all else is at 0 K. With the Fermi level near enough to the valence-band top its energy is below zero, so it would form until it had pushed the Fermi level back.", "With two or more holes, this defect may have a lower structure than the search found, since the atoms around it can then bond or move in more ways than were tried. So the values that this is likeliest to change aren't given, and the others are for the structures that were found."]}, "run_times": {"this_property": ["Our DFT code, r²SCAN single point (40 atoms, 16 k-points): 24 s on 4 vCPUs (AMD EPYC).", "Our DFT code, HSE06 single point with band energies (40 atoms, 8 k-points, bands at 1 k-point): 5.1 min on 16 vCPUs (AMD EPYC).", "Our DFT code, r²SCAN single point with band energies (40 atoms, 45 k-points, bands at 4 k-points): 18 s on 16 vCPUs (AMD EPYC).", "Our DFT code, r²SCAN DFPT Γ-point phonons, permittivity and Born charges with their ground state (40 atoms, 16 k-points, further k-points of its own for the field's response): 2.2 min on 16 vCPUs (AMD EPYC).", "pydefect, finite-size charge corrections, 19 runs: 2 to 4 s each on 4 vCPUs (AMD EPYC), summing to 50 s.", "Our DFT code, r²SCAN single point, 6 runs (80 atoms, 1 k-point): from 50 s (charged cell) to 2.8 min (spin-polarised) on 4 vCPUs (Intel Xeon), summing to 10 min.", "Its runs, timed or not, include those on the perfect crystal, and any on an element, but not those behind its hull of competing phases."]}}